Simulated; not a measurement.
{"property": "capture of carriers at a defect's level", "host": "4H-SiC", "formula": "SiC", "space_group": "P6_3mc", "defect": "P on a site of C next to an interstitial H", "symbol": "P_C–H_i", "level": "(+1/0)", "lies_on": "the quasi-cubic site of C", "series": ["Capture at the levels of P_C–H_i in 4H-SiC", "Capture at the (+1/0) level of P_C in 4H-SiC, alone and with a neighbouring defect", "Capture at the (+1/0) level of H_i in 4H-SiC, alone and with a neighbouring defect"], "method": "Every value is calculated by DFT, and not measured, in our plane-wave PAW DFT code. Each is under its method's name: the screened hybrid HSE06; DD-r²SCAN, which is r²SCAN with a share of 1/ε∞ = 0.151 of unscreened exact exchange; the middle-range hybrid HISS; or plain r²SCAN, whose gap is too narrow. The cell has 160 sites, on r²SCAN's lattice, with a shifted 2×2×2 k-mesh and smooth cutoffs centred on 480 eV (HSE06 and HISS) and 510 eV (DD-r²SCAN and r²SCAN). Each charge's start came from a search of many sites, shapes and spins in r²SCAN and HSE06, on an earlier build. HSE06 relaxed those starts. To find two states that a downhill path joins, one charge's structure is then given the other charge and relaxed. Each method relaxed both states at those spins, and followed each along the line through the minima, with closed shells kept unpolarised. Lower electronic states were searched for at both minima's structures, and not at the other points. The points take a looser SCF tolerance than the default, which moved a test's energy by under 0.2 meV. Where the carrier leaves its orbital on the defect, the difference of the two curves is extended as a straight line. Levels have Kumagai and Oba's correction (Phys. Rev. B 89, 195205), and count from that method's own band edges. The ions beyond the cell are added, as a second vibration that a point charge displaces, to the relaxation energies, Huang–Rhys factors, light, barriers and cross-sections. Cross-sections follow Alkauskas, Yan and Van de Walle (Phys. Rev. B 90, 075202), on each method's anharmonic curves. All take HSE06's electron–phonon coupling with the bands within 26 meV of the edge, uncorrected for the cell's charge, and a point charge's Sommerfeld factor at HSE06's harmonic mean mass. That analysis is by our own code. There is no spin–orbit coupling, dispersion term, vibrational entropy or narrowing of the gap by vibrations.", "lab_check": {"result": "This kind missed most of the marks that were set before it was compared with measurements. Only its levels passed. The figures are HSE06's, mostly for Si, Ge and GaN, and no gate oxide or silicon nitride was checked.", "levels": "Passed in HSE06 and DD-r²SCAN, and missed in the other two. 55 of 57 were found, and missed by 0.13 eV on average (10% of the gap), and by up to 0.67. DD-r²SCAN's missed by 0.13, HISS's by 0.18 and r²SCAN's by 0.28. Differences within a host missed by 0.14 eV, which is 90% of their mean size, though those over 0.2 eV had the right sign in 93% of pairs. The only three in oxides (Ga₂O₃ and ZnO) were all about 0.4 eV too shallow (34 to 71% of their depth). HSE06's gaps of GaN and AlN are 8% too narrow, and the other hybrids' 5 to 16% too wide. Oxides' gaps may be further off.", "relaxation_energies": "Missed. 20 were too large by 0.17 eV on average (53% of the measured mean), as an offset and not a factor, and the other hybrids' were larger still. In GaN about 0.07 eV of that comes from how the measured ones are defined. Changes within a host were good to 28%, and those over 0.1 eV had the right sign in 96% of pairs. Ten phonon energies were 37% too low, largely as they leave out the ions beyond the cell.", "light": "Missed. All 16 energies were too low, by 0.45 eV on average (17%; DD-r²SCAN's missed by 12% and HISS's by 11%) and by up to 1.3 in ZnO, though changes over 0.2 eV within a host all had the right sign. Ten widths in GaN were within 11% on average, but their order was unreliable.", "cross_sections": "Missed badly. 30 of 44 got a value. The 16 that release under three times their relaxation energy were off by a median factor of 10, and by up to 10⁵. The other 14 were off by a median factor of about 6,000, and by up to 10¹⁰ or more, nearly all too low, as were all 7 at attractive centres.", "barriers": "Missed. The cross-sections' own had a value for only 11, which missed by 0.02 eV on average, or as much as their size. Of the 16 classical barriers on the curves, 8 were under 0.1 eV, and the rest were 0.12 to 2.3 eV. So a high barrier or a small cross-section here doesn't show that the real capture is slow."}, "known_error": "A random sample, of 69 levels of 25 defects, was repeated in HSE06 in a cell about twice as large, at one k-point. In gaps over 2 eV the levels moved by 0.3% of the gap on average, the relaxation energies by 1.5% of their mean and the barriers by 5% of theirs. In narrower gaps those were 1.3%, 7% and 27%, the last mostly in a few cases. Cross-sections typically moved under twofold, but at worst by over 10⁵ (in Ge). By the later, fuller set of those repeats, about one in nine distances between the minima, and one in seven Huang–Rhys factors, moved by 10% or more. Searching 26 crossings in all coordinates changed their barriers by about 20% of their mean, and lowered 5 by over 0.1 eV. In a small cell, VASP's HSE06 repeated 172 sums of the two relaxation energies to 0.3% of their mean in the wider gaps, and to 0.5% in the narrower. In one more it ended in another electronic state, and was 55% higher. A barrier that rests on an extended curve is rough. Searching 61 defects again, with three times the random moves, found a lower state at 7 of their 183 stable charges (4%).", "definitions": "Q is the mass-weighted distance along the straight line from the higher charge's minimum (x = 0) to the lower's (x = 1). A charge's relaxation energy is its energy at the other's structure above its own minimum. Its phonon energy is from the cell's curvature along Q about that minimum, and its Huang–Rhys factor counts the phonons in its relaxation. A barrier on the curves is the least classical energy at which the two states meet, with the carrier at its band's edge. Tunnelling or a crossing off the line can make a real activation energy far lower, and a repulsive centre's field adds to it. Marcus's is (released − λ)²/4λ, for the mean relaxation energy λ, where the two are within twofold. A capture is inverted if it releases more than the final charge's relaxation energy. Light's energies are vertical ones, between the level and that band's edge. They're given where they lie in the gap and both charges keep the carrier on the defect, and don't show that it glows. A width is at half height, for a Gaussian. It takes one vibration along the line for all those in the cell, and so is narrower than they would give wherever soft and stiff ones both take part. A cross-section is for direct capture by many phonons alone, into one final structure, and is the coefficient over √(3kT/m), with the density-of-states mass. It leaves out capture through excited or hydrogen-like states, other vibrations, Auger capture and light, so a real one can be far larger. The carrier is taken to be in its band, though many oxides trap holes by themselves. A host's atom between the sites, with an empty site beside it, has sometimes just swung aside by about 1 Å, with its bonds whole. A small v is a vacancy.", "notes_with_values_in_HSE06_unless_they_name_another_method": ["Some of these results are doubtful; see the notes after them."], "band_gap_eV": {"HSE06": 3.14, "DD-r²SCAN": 3.5, "HISS": 3.68, "r²SCAN": 2.61}, "level_above_valence_band_eV": {"HSE06": 0.43, "DD-r²SCAN": 0.54, "HISS": 0.63, "r²SCAN": 0.09}, "distance_between_the_minima_u½Å": {"HSE06": 0.96, "DD-r²SCAN": 0.97, "HISS": 1.04, "r²SCAN": 0.86}, "longest_move_of_an_atom_Å": {"HSE06": 0.19, "DD-r²SCAN": 0.17, "HISS": 0.21, "r²SCAN": 0.13}, "part_of_each_relaxation_energy_from_ions_beyond_the_cell_eV": 0.09, "states": [{"charge": 1, "net_spin_μB": 1, "structure_in_HSE06": "One H lies between the sites, with 3 Si at 1.76 to 1.97 Å and 2 C at 2.01 to 2.02 Å. One P lies on a 4-fold site of C, with 4 Si at 2.15 to 2.18 Å. Those two atoms are 3.93 Å apart.", "relaxation_energy_eV": {"HSE06": 0.46, "DD-r²SCAN": 0.46, "HISS": 0.57, "r²SCAN": 0.31}, "phonon_energy_meV": {"HSE06": 61, "DD-r²SCAN": 60, "HISS": 64, "r²SCAN": 56}, "Huang_Rhys_factor": {"HSE06": 6.9, "DD-r²SCAN": 6.9, "HISS": 8.3, "r²SCAN": 4.6}}, {"charge": 0, "net_spin_μB": 0, "structure_in_HSE06": "One H lies between the sites, with 3 Si at 1.54 to 1.85 Å. One P lies on a 4-fold site of C, with 4 Si at 2.15 to 2.24 Å. Those two atoms are 3.77 Å apart.", "relaxation_energy_eV": {"HSE06": 0.74, "DD-r²SCAN": 0.74, "HISS": 0.89, "r²SCAN": 0.56}, "phonon_energy_meV": {"HSE06": 82, "DD-r²SCAN": 81, "HISS": 85, "r²SCAN": 77}, "Huang_Rhys_factor": {"HSE06": 8.7, "DD-r²SCAN": 8.7, "HISS": 10.0, "r²SCAN": 6.9}}], "electron_capture": {"reaction": "P_C–H_i(+1) + e⁻ → P_C–H_i(0)", "centre": "attractive", "energy_released_eV": {"HSE06": 2.71, "DD-r²SCAN": 2.97, "HISS": 3.05, "r²SCAN": 2.52}, "Marcus's_barrier_eV": {"HSE06": 1.85, "DD-r²SCAN": 2.35, "HISS": 1.83, "r²SCAN": "over 2.5"}, "emitted_light_eV": {"HSE06": 1.97, "DD-r²SCAN": 2.23, "HISS": 2.16, "r²SCAN": 1.96}, "its_width_at_0_K_eV": {"HSE06": 0.6, "DD-r²SCAN": 0.6, "HISS": 0.66, "r²SCAN": 0.52}, "absorbed_light_that_frees_the_carrier_eV": {"DD-r²SCAN": 3.42, "HISS": 3.63}, "doubts_on_the_cross_section": "In HSE06 the capture releases over three times its relaxation energy, where one vibration gives far too little, and other routes usually take over. An attractive centre often captures much faster through its hydrogen-like states.", "direct_multiphonon_cross_section_at_300_K_cm²": {"HSE06": 7e-22, "DD-r²SCAN": 1.4e-23, "HISS": 2.8e-22, "r²SCAN": 8.1e-23}, "its_range_among_the_hybrids_in_decades": 1.7, "in_HSE06": {"coupling_eV_per_u½Å": 0.04, "coupling_taken_at": "P_C–H_i(0)", "Sommerfeld_factor_at_300_K": 9.5, "coefficient_at_300_K_cm³_per_s": 1.4e-14, "cross_section_cm²": {"150 K": 4.1e-22, "450 K": 2.9e-21}, "its_activation_energy_near_300_K_eV": 0.06}}, "hole_capture": {"reaction": "P_C–H_i(0) + h⁺ → P_C–H_i(+1)", "centre": "neutral", "energy_released_eV": {"HSE06": 0.43, "DD-r²SCAN": 0.54, "HISS": 0.63, "r²SCAN": 0.09}, "barrier_on_the_curves_eV": {"HSE06": 0.0, "DD-r²SCAN": 0.01, "HISS": 0.0, "r²SCAN": 0.06}, "Marcus's_barrier_eV": {"HSE06": 0.01, "DD-r²SCAN": 0.0, "HISS": 0.0, "r²SCAN": 0.07}, "emitted_light_eV": {"DD-r²SCAN": 0.08, "HISS": 0.06}, "absorbed_light_that_frees_the_carrier_eV": {"HSE06": 1.17, "DD-r²SCAN": 1.27, "HISS": 1.52, "r²SCAN": 0.65}, "doubts_on_the_cross_section": "A value over 2.6e-14 cm² passes what s-wave scattering allows at 300 K, so it only shows that the capture is very fast.", "direct_multiphonon_cross_section_at_300_K_cm²": {"HSE06": 3.7e-14, "DD-r²SCAN": 3.5e-14, "HISS": 4e-14, "r²SCAN": 4.6e-15}, "its_range_among_the_hybrids_in_decades": 0.1, "in_HSE06": {"coupling_eV_per_u½Å": 0.094, "coupling_taken_at": "P_C–H_i(+1)", "Sommerfeld_factor_at_300_K": 1.0, "coefficient_at_300_K_cm³_per_s": 3.4e-07, "cross_section_cm²": {"150 K": 5.3e-14, "450 K": 2.9e-14}, "its_activation_energy_near_300_K_eV": -0.01}}, "agreement_between_methods": {"the_level_lies": {"in the gap's lower half": "HSE06, DD-r²SCAN, HISS and r²SCAN"}, "the_lower_barrier_on_the_curves_is": {"the hole's": "HSE06, DD-r²SCAN, HISS and r²SCAN"}, "the_electron's_capture_is": {"inverted": "HSE06, DD-r²SCAN, HISS and r²SCAN"}, "the_hole's_capture_is": {"not inverted": "HSE06 and r²SCAN", "inverted": "DD-r²SCAN and HISS"}, "range_of_λ_among_the_hybrids_as_percent_of_its_mean": 21}, "atoms_in_HSE06": {"orbital_that_takes_the_carrier": "By Löwdin's projections at x = 0.5 and one k-point, which can make like atoms differ, it has 31% on H1 (mostly s), 8% on P1 (mostly p), 5% on C3 (mostly p), 5% on C5 (mostly p) and 5% on C6 (mostly p), and 6% on the half of the atoms that is furthest from the defect.", "bonds_and_near_distances_that_change_most_Å_from_+1_to_0": ["Si1–H1 1.757 → 1.537", "Si1–P1 2.176 → 2.235", "Si2–C7 1.868 → 1.907", "Si3–C8 1.870 → 1.908", "C2–Si9 1.889 → 1.862", "C1–Si8 1.888 → 1.862"], "columns": "atom | place at x = 0, in Å from the defect's middle | move to x = 1, in Å | moments at x = 0 and 1, in μB | Bader charges likewise", "nearest_atoms": ["H1 | 0.00 1.81 0.76 | -0.01 -0.03 -0.19 | 0.22 0.00 | -0.23 -0.77", "P1 | 0.00 -1.81 -0.76 | 0.00 0.05 0.02 | 0.03 0.00 | -2.09 -2.10", "Si1 | 0.00 0.23 -0.02 | 0.00 0.11 0.04 | 0.09 0.00 | 2.77 2.86", "Si2 | -1.56 2.62 -0.13 | 0.05 -0.03 0.02 | 0.05 0.00 | 2.85 2.86", "Si3 | 1.56 2.63 -0.13 | -0.05 -0.03 0.02 | 0.05 0.00 | 2.85 2.86", "C1 | 1.54 2.60 1.78 | 0.02 0.01 0.01 | 0.05 0.00 | -2.79 -2.83", "C2 | -1.54 2.60 1.79 | -0.02 0.01 0.01 | 0.05 0.00 | -2.79 -2.83", "Si4 | 1.74 -2.85 -0.04 | -0.02 0.01 -0.01 | 0.00 0.00 | 2.80 2.79", "Si5 | -1.74 -2.85 -0.04 | 0.02 0.01 -0.01 | 0.00 0.00 | 2.80 2.79", "Si6 | 0.00 -1.84 -2.92 | 0.00 0.00 0.03 | 0.00 0.00 | 2.83 2.82", "C3 | 0.00 -0.06 1.84 | 0.00 -0.01 0.01 | 0.05 0.00 | -2.80 -2.83", "C4 | 0.00 3.50 -0.77 | 0.00 0.03 -0.02 | 0.04 0.00 | -2.83 -2.85", "Si7 | 0.00 3.50 2.42 | 0.00 -0.01 -0.01 | 0.02 0.00 | 2.86 2.85", "C5 | 1.59 0.86 -0.77 | 0.02 -0.02 -0.02 | 0.04 0.00 | -2.83 -2.85", "C6 | -1.59 0.85 -0.77 | -0.03 -0.02 -0.02 | 0.04 0.00 | -2.83 -2.85", "C7 | -3.09 3.49 -0.76 | 0.02 -0.01 0.01 | 0.01 0.00 | -2.87 -2.87", "C8 | 3.09 3.50 -0.75 | -0.02 -0.01 0.01 | 0.01 0.00 | -2.87 -2.87", "Si8 | 3.08 3.49 2.40 | 0.00 0.00 0.01 | 0.02 0.00 | 2.86 2.87", "Si9 | -3.09 3.48 2.41 | 0.00 0.00 0.01 | 0.02 0.00 | 2.86 2.87"]}, "curves_in_HSE06": {"columns": "x | Q in u½Å | the cell's energy in eV above its own minimum, of P_C–H_i(+1) | of P_C–H_i(0). Brackets mark a point that the curve leaves out, as one charge's electrons are changing their state there or before it, and a dash one that wasn't obtained.", "points": ["-2.53 | -2.44 | 2.585 | (5.415)", "-1.84 | -1.77 | 1.392 | 3.929", "-1.20 | -1.15 | 0.598 | 2.617", "-0.58 | -0.56 | 0.143 | 1.498", "0.00 | 0.00 | 0.000 | 0.650", "0.25 | 0.24 | 0.026 | 0.379", "0.50 | 0.48 | 0.101 | 0.174", "0.75 | 0.72 | 0.221 | 0.045", "1.00 | 0.96 | 0.373 | 0.000", "1.44 | 1.39 | 0.694 | 0.156", "1.86 | 1.80 | (1.177) | 0.619", "2.27 | 2.19 | – | 1.417", "2.69 | 2.60 | – | 2.614"]}, "host_crystal": {"primitive_cell_Å": ["3.0779 0.0000 0.0000", "-1.5390 2.6655 0.0000", "0.0000 0.0000 10.0772"], "supercell_matrix": [[0, 4, 0], [2, -1, -1], [-5, -2, 0]], "nearest_image_Å": 12.3, "means_over_directions_in_r²SCAN": {"optical_permittivity": 6.64, "static_permittivity": 10.0, "mean_longitudinal_optical_phonon_meV": 121}, "masses_of_one_band_and_valley_in_HSE06": {"electron": {"density_of_states": 0.35, "harmonic_mean": 0.34}, "hole": {"density_of_states": 1.6, "harmonic_mean": 0.68}}}, "notes_on_the_results": {"notes_with_values_in_HSE06_unless_they_name_another_method": ["This P_C–H_i(+1) lies 0.05 eV above the lowest that was found at that charge, which lies on the hexagonal site of C. The level between the two charges' lowest states, which needs a change of site, is at 0.49 eV from the valence band's edge.", "P_C–H_i(+1) is never the lowest charge (a negative U), by at least 0.65 eV: +2 and 0 are equal at 1.14 eV from the valence band's edge, though their lowest states and its own aren't all on one kind of site.", "When the lowest P_C–H_i(+1) was given an electron, it relaxed to a state 0.43 eV above the lowest P_C–H_i(0), which lies on the quasi-cubic site of C."]}, "run_times": ["HSE06 relaxation and search for lower electronic states in our DFT code, 4 runs (161 atoms): 23 to 31 s each on one H100.", "HSE06 in our DFT code: both charges' relaxations, the points of both curves, and the searches for lower electronic states (161 atoms): 257 s on one H100.", "HSE06 relaxation of the perfect supercell, and band edges in the primitive cell, in our DFT code (160 atoms): 14 s on one H200.", "HSE06 electron–phonon couplings with the band edges in our DFT code (161 atoms): 141 s on one H100.", "DD-r²SCAN in our DFT code: both charges' relaxations, the points of both curves, and the searches for lower electronic states (161 atoms): 235 s on one H100.", "DD-r²SCAN relaxation of the perfect supercell, and band edges in the primitive cell, in our DFT code (160 atoms): 15 s on one H200.", "HISS in our DFT code: both charges' relaxations, the points of both curves, and the searches for lower electronic states (161 atoms): 216 s on one H100.", "HISS relaxation of the perfect supercell, and band edges in the primitive cell, in our DFT code (160 atoms): 38 s on one H200.", "r²SCAN in our DFT code: both charges' relaxations, the points of both curves, and the searches for lower electronic states (161 atoms): 1,195 s on 32 vCPUs (AMD EPYC 9755).", "r²SCAN relaxation of the perfect supercell, and band edges in the primitive cell, in our DFT code (160 atoms): 17 s on 32 vCPUs (AMD EPYC)."]}